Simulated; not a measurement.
{"formula": "SrYAgS3", "space_group": "C2/m", "property": "electric field gradients and quadrupole couplings", "method": {"name": "r²SCAN", "program": "dft", "known_error": "In our tests on 74 crystals, 83 quadrupole couplings of various elements lay typically 10% from the measured ones, and within 25% four times in five, though small ones can be far off."}, "notes": ["The gradients are for atoms at rest. Vzz is the tensor's principal value of largest size. A coupling is the size of eQVzz/h, for the isotope's tabulated quadrupole moment Q (Stone, IAEA, INDC(NDS)-0833, 2021). A site's number counts its element's sites in the structure's order.", "The remaining notes are on the crystal's structure and ground state.", "r²SCAN puts Cu's and Ag's filled d levels too high, so such a compound's gap is typically 0.6 to 1.1 eV too narrow, and can close."], "caution": "Some of these results are doubtful; see the notes after them.", "structure": {"cell": {"a": 17.332, "b": 3.971, "c": 8.362, "beta": 103.61}, "sites": [["Ag", "4i", 0.021, 0, 0.7119], ["Sr", "4i", 0.3668, 0, 0.9297], ["Y", "4i", 0.3354, 0, 0.4137], ["S", "2a", 0, 0, 0], ["S", "2d", 0, 0.5, 0.5], ["S", "4i", 0.1724, 0, 0.3614], ["S", "4i", 0.1802, 0, 0.819]], "relaxed_in": "r²SCAN", "starting_structure": "a calculated one, made by putting other elements into a structure from the Materials Project or the Crystallography Open Database and relaxing it with the learned potential PET-OMat"}, "values": {"sites": {"Ag": {"Vzz_1e21_V_per_m2": -6.61, "asymmetry": 0.06}, "Sr": {"Vzz_1e21_V_per_m2": 2.67, "asymmetry": 0.17, "isotope": "87Sr", "quadrupole_coupling_size_MHz": 19.7, "highest_NQR_line_MHz": 3.28}, "Y": {"Vzz_1e21_V_per_m2": 0.94, "asymmetry": 0.99}, "S1": {"Vzz_1e21_V_per_m2": 8.79, "asymmetry": 0.02, "Vzz_axis": "towards a neighbouring Ag", "isotope": "33S", "quadrupole_coupling_size_MHz": 14.7, "highest_NQR_line_MHz": 7.37}, "S2": {"Vzz_1e21_V_per_m2": -5.44, "asymmetry": 0.1, "Vzz_axis": "along a", "isotope": "33S", "quadrupole_coupling_size_MHz": 9.14, "highest_NQR_line_MHz": 4.58}, "S3": {"Vzz_1e21_V_per_m2": -0.96, "asymmetry": 0.15, "Vzz_axis": "at 20° to its shortest bond (to Y)", "isotope": "33S", "quadrupole_coupling_size_MHz": 1.6, "highest_NQR_line_MHz": 0.805}, "S4": {"Vzz_1e21_V_per_m2": 2.67, "asymmetry": 0.25, "Vzz_axis": "towards a neighbouring Ag", "isotope": "33S", "quadrupole_coupling_size_MHz": 4.48, "highest_NQR_line_MHz": 2.26}}}, "ground_state": {"method": "r²SCAN", "program": "dft", "energy_above_hull_meV_per_atom": 4, "magnetic_order": "none"}, "notes_on_the_results": {"notes": ["By Löwdin's projections, S1's p orbital along the axis of Vzz holds 1.56 electrons, and the two across it 1.68 each on average; S2's p orbital along the axis of Vzz holds 1.68 electrons, and the two across it 1.64 each on average; S4's p orbital along the axis of Vzz holds 1.61 electrons, and the two across it 1.62 each on average. These counts move charge from anions to cations, so they compare only between sites with like neighbours, and to about 0.03 electron. In our tests an imbalance of under 0.2 electron followed the gradient poorly.", "Where the asymmetry is near 1, Vzz's sign and axis say little."]}, "run_times": {"this_property": ["r²SCAN single point with electric field gradients (12 atoms, 160 k-points): 24 s on 4 vCPUs (AMD EPYC).", "r²SCAN single point (12 atoms, 160 k-points): 37 s on 4 vCPUs (AMD EPYC).", "Together these used 4.1 vCPU-minutes."]}}